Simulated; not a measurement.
{"formula": "Sr2Sn", "space_group": "Pnma", "property": "quasiparticle band gap", "method": {"name": "G₀W₀ from r²SCAN, without phonons or spin–orbit coupling, but for the values that name the coupling", "program": "dft", "known_error": "In our tests on 16 semiconductors with heavy atoms, none an oxide, G₀W₀ from r²SCAN missed the measured band gap by 0.2 eV on average without spin–orbit coupling, and by 0.13 with it."}, "notes": ["For the gap with spin–orbit coupling, each band edge is moved as the coupling moves it in r²SCAN.", "The DFT code gives the quasiparticle levels, and our own scripts extrapolate them in plane waves and k-points and interpolate them onto a denser mesh of k-points."], "caution": "The crystal's structure or ground state is in some doubt; see the notes after the results.", "structure": {"cell": {"a": 8.462, "b": 5.377, "c": 10.102}, "sites": [["Sr", "4c", 0.0205, 0.25, 0.1793], ["Sr", "4c", 0.1544, 0.25, 0.5745], ["Sn", "4c", 0.2518, 0.25, 0.8941]], "relaxed_in": "r²SCAN", "starting_structure": "a measured one from the Crystallography Open Database"}, "values": {"band_gap_eV": 0.75, "gap_type": "direct", "valence_top_at": "Γ", "conduction_bottom_at": "Γ", "least_direct_gap_eV": 0.75, "numerical_error_eV": 0.06, "quasiparticle_weight_at_valence_top": 0.73, "quasiparticle_weight_at_conduction_bottom": 0.74, "gap_between_the_same_states_in_r²SCAN_eV": 0.52, "gap_between_the_same_states_with_bare_exchange_eV": 4.3, "band_gap_with_spin_orbit_eV": 0.73, "least_direct_gap_with_spin_orbit_eV": 0.73}, "ground_state": {"method": "r²SCAN", "program": "dft", "energy_above_hull_meV_per_atom": 0, "band_gap_eV": 0.52, "band_gap_with_spin_orbit_eV": 0.5, "magnetic_order": "none"}, "notes_on_the_results": {"notes": ["On 32 k-points, with the screening and the empty bands cut off at 100 eV, G₀W₀'s gap is an unconverged 0.68 eV. Extrapolating the mesh, from 16 and 32 points, changes that by +0.02 eV. Extrapolating the basis, by runs with harder PAW files and cutoffs of up to 260 eV on a coarser mesh, and by a remainder that is fitted to higher cutoffs in small cells, changes it by +0.05 eV. The numerical error is about ±0.06 eV, mostly from the basis.", "The remaining notes are on the crystal's structure and ground state.", "Learned potentials relaxed some other structures of this formula and put them higher, and DFT didn't calculate them, so one may still be lower."]}, "run_times": {"this_property": ["G₀W₀@r²SCAN quasiparticle energies with their ground state, 2 runs (12 atoms): 23 s (2 k-points, 2,296 bands, 165 eV screening cutoff) and 54 s (16 k-points, 1,112 bands, 100 eV screening cutoff) on 16 vCPUs (AMD EPYC).", "G₀W₀@r²SCAN quasiparticle energies with their ground state, 2 runs (12 atoms): 45 s (32 k-points, 1,112 bands, 100 eV screening cutoff) and 50 s (2 k-points, 4,459 bands, 260 eV screening cutoff) on 60 vCPUs.", "G₀W₀@r²SCAN quasiparticle energies with their ground state, 2 runs (12 atoms, 2 k-points): 50 s (1,112 bands, 100 eV screening cutoff) and 70 s (1,207 bands, 105 eV screening cutoff) on 4 vCPUs (Intel Xeon).", "r²SCAN single point with band energies (12 atoms, 54 k-points, bands at 6 k-points): 8 s on 4 vCPUs (AMD EPYC 9R45).", "r²SCAN+SOC single point with band energies (12 atoms, 32 k-points, with a search for the band edges over many further k-points): 3 s on one H100 GPU.", "Together these used 2.1 vCPU-hours and 3 s of an H100."]}}